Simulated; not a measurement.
{"formula": "Mg2In2Se5", "space_group": "P-3m1", "property": "point defect", "of": {"defect": "In on Se's site", "site": ["Se", "2d", "1/3", "2/3", 0.404]}, "method": {"name": "DD-RSH-CAM supercell at one k-point, with the atoms held where r²SCAN+rVV10 left them after a search in PBEsol, and corrected for its size", "program": "VASP 6.6.1, with our DFT code for the band gap and the permittivities, and pydefect 0.10.1 for the correction"}, "notes": ["Charges from +1 to −3 were calculated, in a supercell of 63 atoms whose images lie 10.6 Å apart. There, at one mean-value k-point, away from Γ, VASP relaxed 18 defect structures with PBEsol, and then, with r²SCAN+rVV10, the best at each charge that the defect held. A relaxation stops, often at its first step in the second functional, once it is predicted to gain under 4 meV more in the first or 8 meV in the second, and that gain is counted. One that runs out of steps may have up to 50 meV left. The size correction (after Kumagai and Oba) uses a static permittivity of 9.0 to 13.5 by axis. Of two sites it is on the one that is lowest at a charge of −3, by 1.83 eV in PBEsol. Its other charges were started only there, and on another site its levels may differ.", "Only the nearest neighbours are listed, so longer bonds may be left out."], "caution": "Some of these results are doubtful; see the notes after them.", "values": {"host_band_gap_eV": 1.87, "stable_charges": [1, 0, -1], "further_charges_may_be_stable": true, "transition_levels": [{"charges": "+1/0", "above_valence_band_eV": 1.27, "below_conduction_band_eV": 0.61}, {"charges": "0/-1", "above_valence_band_eV": 1.34, "below_conduction_band_eV": 0.53}]}, "structure": {"cell": {"a": 4.021, "c": 16.431}, "sites": [["Mg", "2d", "1/3", "2/3", 0.0957], ["In", "2d", "1/3", "2/3", 0.6714], ["Se", "1a", 0, 0, 0], ["Se", "2d", "1/3", "2/3", 0.404], ["Se", "2d", "1/3", "2/3", 0.8233]], "relaxed_in": "r²SCAN+rVV10", "starting_structure": "a calculated one, made by putting other elements into a structure from the Materials Project or the Crystallography Open Database and relaxing it with the learned potential PET-OMat"}, "ground_state": {"method": "r²SCAN+rVV10", "program": "our DFT code", "energy_above_hull_meV_per_atom": 11, "magnetic_order": "none"}, "notes_on_the_results": {"notes": ["VASP then ran DD-RSH-CAM on five of the defect's structures and on the perfect cell, with the atoms held. Those are the states that were stable in r²SCAN or might become so, and the hybrid hasn't tested any other charge. The valence-band top is the perfect cell's highest level, moved by r²SCAN's step from its k-point to the true top, and the gap of 1.9 eV is DD-RSH-CAM's by our DFT code. DD-RSH-CAM's share of exact exchange falls from 100% at short range to 16% at long range, which is the inverse of the crystal's electronic permittivity, and is half way between at 0.4 Å.", "As the Fermi level rises through the gap, the defect's charge seems to go from +1 to 0, then −1. (+1/0) lies 1.27 eV above the valence-band top and 0.61 eV below the conduction-band bottom. (0/−1) lies 1.34 eV above the valence-band top and 0.53 eV below the conduction-band bottom.", "Counting from the valence-band top, the study from r²SCAN+rVV10's energies, in HSE06's gap of 1.4 eV, has (+1/0) at 0.92 eV; (0/−1) at 1.00 eV. That puts (+1/0) 0.53 eV and (0/−1) 0.44 eV below HSE06's conduction-band bottom.", "At a charge of −1, it has 3 In at 2.99 to 3.43 Å and 4 Se at 3.10 to 3.25 Å, where Se had 3 In at 2.63 Å, and lies 1.3 Å off the site. At a charge of 0, with one unpaired electron and 41% of the atoms' spin on one In and one Se, it has 4 Se at 2.97 to 3.07 Å and 2 In at 3.05 to 3.27 Å, where Se had 3 In at 2.63 Å (of which 1 In is now 4.02 Å away), and lies 1.8 Å off the site. At a charge of +1, it has 4 Se at 2.95 to 3.14 Å and 2 In at 3.22 to 3.49 Å, where Se had 3 In at 2.63 Å (of which 1 In is now 4.05 Å away), and lies 1.8 Å off the site.", "It didn't settle on every site, so a lower one may have been missed. Not every starting structure settled in the search for a distortion that traps an electron at a charge of +1, so a lower state at a charge of 0 may have been missed.", "The study in r²SCAN has these doubts, which the hybrid hasn't tested. A separate search, for the crystal's doping limits, found this defect lower, with a formation energy at the valence-band top of −1.36 eV at a charge of +3, −0.11 eV at +2 and 0.91 eV at +1, though perhaps on another site. So a stable charge or a level may be missing or wrong here.", "The charge 0 is stable by only 0.04 eV, which is within this method's error, so it may not be stable at all.", "The remaining notes are on the crystal's structure and ground state.", "At its size, the gap in r²SCAN+rVV10 is typically 20 to 40% too narrow, by our tests, and can be under half the real one."], "on_the_method": {"known_error": "This sort of defect wasn't checked systematically, but donors' levels deeper than 0.1 eV were 0.4 eV from measured ones on average, and anion vacancies' 0.2 eV."}}, "run_times": {"this_property": ["Our DFT code, r²SCAN DFPT permittivity and Born charges with their ground state (9 atoms, 144 k-points, 288-point k-mesh for the density and further k-points of its own for the field's response): 2.7 min on 4 vCPUs (AMD EPYC 9R45).", "Our DFT code, RPA@r²SCAN dielectric matrix at one q-point with its ground state (9 atoms, 4 k-points, 960 empty bands, 150 eV screening cutoff): 18 s on 16 vCPUs (Intel Xeon).", "Our DFT code, DD-RSH-CAM single point (9 atoms, 98 k-points): 48 s on 16 vCPUs (Intel Xeon).", "Our DFT code, r²SCAN single point, 2 runs (9 atoms): 5 s (72 k-points) and 7 s (225 k-points) on 4 vCPUs.", "Our DFT code, r²SCAN single point with band energies, 2 runs (9 atoms, 72 k-points): 6 s (bands at 4 k-points) and 10 s (bands at 59 k-points) on 4 vCPUs.", "Our DFT code, HSE06 single point (9 atoms, 98 k-points): 62 s on 16 vCPUs (Intel Xeon).", "Our DFT code, r²SCAN single point with band energies (9 atoms, 98 k-points, bands at 4 k-points): 7 s on 4 vCPUs (Intel Xeon 6975P-C).", "Our DFT code, r²SCAN DFPT Γ-point phonons, permittivity and Born charges with their ground state (9 atoms, 144 k-points, 288-point k-mesh for the density and further k-points of its own for the field's response): 3.3 min on 4 vCPUs (AMD EPYC 9R45).", "pydefect, finite-size charge corrections, 23 runs: 2 to 4 s each on 4 vCPUs, summing to 57 s.", "Its runs, timed or not, include those on the perfect crystal, and the semilocal search for the defect's structures."]}}